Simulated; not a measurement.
{"formula": "SrGa2As2", "space_group": "R-3m", "property": "plasma frequency and Fermi velocity", "method": {"name": "r²SCAN+rVV10", "program": "The DFT code and BoltzTraP2 26.3.1", "known_error": "In our tests on 28 metals, its plasma frequencies missed the measured ones by 13% in the median and were mostly too high, most of all in the magnets Fe and FeSn, at 1.7 and 2.6 times the measured."}, "caution": "Some of these results are doubtful; see the notes after them.", "values": {"plasma_frequency_eV": null, "rms_fermi_velocity_1e5_m_per_s": null, "resistivity_times_mean_free_path_1e-16_ohm_m2": null}, "structure": {"cell": {"a": 4.044, "c": 25.533}, "sites": [["Sr", "3a", 0, 0, 0], ["Ga", "6c", 0, 0, 0.4525], ["As", "6c", 0, 0, 0.2525]], "relaxed_in": "r²SCAN+rVV10", "starting_structure": "a calculated one from the Alexandria database"}, "ground_state": {"method": "r²SCAN+rVV10", "program": "dft", "energy_above_hull_meV_per_atom": 12, "magnetic_order": "none"}, "notes_on_the_results": {"notes": ["The sums over the Fermi surface are at 300 K, without spin–orbit coupling. The plasma frequency is Drude's, unscreened. All electrons are taken to have one mean free path λ, which isn't calculated. Correlations that make electrons heavier are left out. The figures below failed a check, so they are only a guide, and aren't given as values.", "The plasma frequency is 0.09 eV in the ab plane and 0.20 along c, with a root mean square of 0.14. The root-mean-square velocity is 4.80 × 10⁵ m/s. On their own k-mesh, these sums have 0.001 states per eV and atom at the Fermi level.", "The resistivity times λ is 27000 × 10⁻¹⁶ Ω m² in the ab plane and 6500 along c, with a harmonic mean of 13000. A product of over 999 isn't given as a value, since it is only rough, and the k-mesh's noise can make it far too low.", "With under 0.02 states per eV and atom at the Fermi level the sums are unsure, since the k-meshes may miss or misjudge such small pockets of carriers. The valence and conduction bands overlap by next to nothing, if at all, so the number of carriers depends strongly on the temperature.", "These figures aren't settled: between the two densest k-meshes that were used, the lowest, the middle and the highest plasma frequency differ by 0.01, 0.01 and 0.04 eV, and their root mean square by 18%.", "A plasma frequency under 0.2 eV may be mostly the k-mesh's noise.", "These figures fail our check of the slopes at some points, where the interpolated ones are about 13% too shallow.", "The remaining notes are on the crystal's structure and ground state.", "The crystal lies 12 meV per atom above another structure of this formula, one from the Materials Project in space group P2/m.", "The ground state's bands, in r²SCAN+rVV10, touch or overlap only slightly, and that functional can close a real gap."]}, "run_times": {"this_property": ["r²SCAN+rVV10 single point with band energies (5 atoms, 400 k-points, bands at 80 k-points): 14 s on 4 vCPUs (AMD EPYC).", "r²SCAN+rVV10 single point with band energies, 12 runs (5 atoms, 400 k-points): from 6 s (bands at 320 k-points) to 28 s (bands at 4,070 k-points) on 16 vCPUs (AMD EPYC), summing to 2.7 min.", "BoltzTraP2, band interpolation and Boltzmann transport, 4 runs (5 atoms, 2 bands): from 2 s (80 irreducible k-points) to 10 s (1,513 irreducible k-points) on 4 vCPUs (AMD EPYC), summing to 17 s.", "BoltzTraP2, band interpolation and Boltzmann transport, 2 runs (5 atoms, 2 bands): 52 s (4,070 irreducible k-points) and 5.2 min (9,614 irreducible k-points) on 32 vCPUs.", "Together these used 4.0 vCPU-hours."]}}